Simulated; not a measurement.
{"formula": "MnFeO3", "space_group": "Ibca", "property": "orbital make-up of the electronic states", "method": {"name": "r²SCAN+U (U = 1.7 eV on Mn and 2.5 eV on Fe), with Löwdin's projections of the states", "program": "our DFT code", "known_error": "In our tests on eleven compounds of Cr to Ni, VASP's U, which acts on other orbitals than our DFT code's, gave the d states 1 to 9 points more of the valence edge, in one made the lowest empty state another band's, and moved the d states' centre up by up to 0.4 eV and the anion's p down by up to 0.6 in the five where those were compared, while another choice of orbitals often changes a share by 10 to 60% of itself."}, "notes": ["Our DFT code projects the states on free atoms' orbitals, made orthogonal by Löwdin's method, and our own script averages over energy, so counts and shares are approximate.", "A shell's centre is the mean energy of the middle 80% of its filled states, over all its element's atoms, and its marks are the means around their 10% and 90% points. Its count includes its share of the bonds, so a formally empty shell has one too.", "What a shell has below the lowest energy that is counted, as in the 2s bands of N, O and F, is left out, so its count can be short.", "Energies are from the valence-band top, and states are counted down to −12 eV. A shell may have gaps between its marks, so its centre is a mean and needn't be a level. Weight in a distant band can pull a mark far out, and the centre too.", "The U lowers the filled states of the shell that it acts on and raises the empty ones, so these figures depend on its size.", "The shares of the highest filled and the lowest empty state are means over any states that are degenerate with them. Those within 0.3 eV can differ, since a flatter band nearby can outweigh that state.", "The rest of the states lies in shells that aren't named, such as most elements' outer s, or in no orbital, as between the atoms. Most metals' empty p shells aren't projected on, so their neighbours' counts and shares take in part of that weight.", "The remaining notes are on the crystal's structure and ground state.", "In our tests on oxides, the gap in r²SCAN with a U missed measured ones by 0.5 eV on average, and was about as often too wide as too narrow.", "r²SCAN+U can choose the wrong magnetic order, or give one to a crystal that really has none."], "caution": "The crystal's structure or ground state is in some doubt; see the notes after the results.", "structure": {"cell": {"a": 9.402, "b": 9.504, "c": 9.44}, "sites": [["Mn", "8c", 0.2166, 0, 0.25], ["Mn", "8d", 0.25, 0.2182, 0], ["Fe", "8a", 0, 0, 0], ["Fe", "8e", 0, 0.25, 0.2892], ["O", "16f", 0.0833, 0.1251, 0.1472], ["O", "16f", 0.1332, 0.1435, 0.4204], ["O", "16f", 0.1425, 0.0936, 0.8641]], "relaxed_in": "r²SCAN+U (U = 1.7 eV on Mn and 2.5 eV on Fe)", "starting_structure": "a calculated one from the Materials Project"}, "values": {"filled_shells": {"Mn 3d": {"electrons_per_atom": 4.9, "centre_eV": -3.56, "lower_mark_eV": -5.9, "upper_mark_eV": -1.0}, "Fe 3d": {"electrons_per_atom": 5.6, "centre_eV": -6.21, "lower_mark_eV": -7.4, "upper_mark_eV": -2.3}, "O 2p": {"electrons_per_atom": 5.1, "centre_eV": -3.51, "lower_mark_eV": -6.3, "upper_mark_eV": -1.1}}, "shares_within_0.3_eV_of_the_valence_band_top_percent": {"O 2p": 61, "Mn 3d": 29, "Fe 3d": 7, "the rest": 3}, "shares_within_0.3_eV_of_the_conduction_band_bottom_percent": {"Mn 3d": 44, "O 2p": 27, "Fe 3d": 24, "the rest": 6}, "shares_of_the_highest_filled_state_percent": {"O 2p": 64, "Mn 3d": 28, "Fe 3d": 7, "the rest": 2}, "shares_of_the_lowest_empty_state_percent": {"Mn 3d": 46, "O 2p": 25, "Fe 3d": 23, "the rest": 6}}, "ground_state": {"method": "r²SCAN+U", "program": "our DFT code", "energy_above_hull_meV_per_atom": 17, "magnetic_order": "antiferromagnetic", "kind_of_order_is_decided_in_this_method": false}, "notes_on_the_results": {"notes": ["The remaining notes are on the crystal's structure and ground state.", "The magnetic order is undecided, since the lowest states are too close to rank with confidence.", "In rougher runs, whose k-points may differ, another magnetic order lies only 1.1 meV per Mn or Fe atom above the one that is given, and has a gap in r²SCAN+U that is about 0.5 eV narrower.", "In its magnetic order, a distortion shifts atoms by up to 0.03 Å, which is averaged out in the structure that is given.", "The electrons with a U may settle in several states, and this is the lowest that a search found in this cell."]}, "run_times": {"this_property": ["Our DFT code, r²SCAN+U single point with density of states (80 atoms, 3×3×3 k-mesh, 6×6×6 k-mesh for the density of states, spin-polarised): 17 min on 16 vCPUs (Intel Xeon)."]}}